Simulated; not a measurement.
{"formula": "Y3Mg3Pd2Cu", "space_group": "P-62m", "property": "Bader charges", "method": {"name": "r²SCAN, with Bader's analysis of the density", "program": "our DFT code", "known_error": "In our tests on over 100 crystals, our DFT code's and VASP's mean charges of an element differed by 0.01 e in the median, and by about 0.3 e at most, in perchlorates, where our DFT code's match a calculation with all the electrons."}, "notes": ["A Bader charge is not an oxidation state: in a salt it's usually smaller, and in an alloy it also counts how the atoms share the space.", "Our own script averages the atoms' charges, and gives any maximum of the density on a bond between two like atoms of a non-metal or metalloid to those atoms.", "Electrons between the atoms, as in an electride, count as an atom's unless the density has a maximum there."], "structure": {"cell": {"a": 7.507, "c": 3.959}, "sites": [["Y", "3f", 0.4144, 0, 0], ["Mg", "3g", 0.7585, 0, 0.5], ["Pd", "2d", "1/3", "2/3", 0.5], ["Cu", "1a", 0, 0, 0]], "relaxed_in": "r²SCAN", "starting_structure": "a calculated one from the Open Quantum Materials Database"}, "values": {"mean_charges_e": {"Y": 1.55, "Mg": 1.27, "Pd": -2.72, "Cu": -3.03}, "mean_basin_volumes_Å3": {"Y": 17.6, "Mg": 8.7, "Pd": 37.7, "Cu": 39.1}}, "ground_state": {"method": "r²SCAN", "program": "our DFT code", "energy_above_hull_meV_per_atom": 0, "magnetic_order": "none"}, "run_times": {"this_property": ["Our DFT code, r²SCAN single point with Bader charges (9 atoms, 588 k-points): 35 s on 4 vCPUs (AMD EPYC)."]}}